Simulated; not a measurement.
{"formula": "Zr2TiBi", "space_group": "P4/mmm", "property": "electric field gradients and quadrupole couplings", "method": {"name": "r²SCAN", "program": "dft", "known_error": "In our tests on 74 crystals, none a known magnet or with a U, 83 quadrupole couplings lay typically 10% from the measured ones, but small ones can be far off, and in four salts with nearly degenerate d orbitals Fe's Mössbauer splittings were mostly 1.6 to 3 times too large."}, "notes": ["The gradients are for atoms at rest. Vzz is the tensor's principal value of largest size. A coupling is the size of eQVzz/h, for the isotope's tabulated quadrupole moment Q (Stone, IAEA, INDC(NDS)-0833, 2021, and for Bi arXiv:2503.19488). The gradients are calculated with harder PAW data than usual, which can change the gradients at elements other than Bi by about a tenth.", "Spin–orbit coupling is left out, which can move the gradients at and beside Bi. In our tests it moved some heavy elements' by next to nothing, and Bi's in Bi₂Se₃ by over half.", "The gradients are those of the magnetic state, whose order, uneven filling of the orbitals or slight distortion can give a site a gradient or an asymmetry that the structure's symmetry forbids. Where it makes a site's atoms differ, the largest is given. An NQR line leaves out the hyperfine field of that order, which would split it.", "The remaining notes are on the crystal's structure and ground state.", "r²SCAN can give a metal moments that are too large, or that the real one lacks, and can choose the wrong order."], "caution": "Some of these results are doubtful; see the notes after them.", "values": {"sites": {"Zr": {"Vzz_1e21_V_per_m2": -4.12, "asymmetry": 0.0, "isotope": "91Zr", "quadrupole_coupling_size_MHz": 17.5, "highest_NQR_line_MHz": 5.26}, "Ti": {"Vzz_1e21_V_per_m2": 4.35, "asymmetry": 0.0, "isotope": "49Ti", "quadrupole_coupling_size_MHz": 26.0, "highest_NQR_line_MHz": 5.57}, "Bi": {"Vzz_1e21_V_per_m2": 16.0, "asymmetry": 0.0, "Vzz_axis": "along c (towards a neighbouring Ti)", "isotope": "209Bi", "quadrupole_coupling_size_MHz": 164, "highest_NQR_line_MHz": 27.3}}}, "structure": {"cell": {"a": 3.764, "c": 6.287}, "sites": [["Zr", "2g", 0, 0, 0.247], ["Ti", "1c", 0.5, 0.5, 0], ["Bi", "1d", 0.5, 0.5, 0.5]], "relaxed_in": "r²SCAN", "starting_structure": "a calculated one from the Alexandria database"}, "ground_state": {"method": "r²SCAN", "program": "dft", "energy_above_hull_meV_per_atom": 62, "magnetic_order": "antiferromagnetic"}, "notes_on_the_results": {"notes": ["By Löwdin's projections, Bi's p orbital along the axis of Vzz holds 1.25 electrons, and the two across it 1.25 each on average. These counts move charge from anions to cations, so they compare only between sites with like neighbours, and to about 0.03 electron. In our tests an imbalance of under 0.2 electron followed the gradient poorly.", "At Zr and Ti, a coarser mesh of k-points may change the gradient by up to a quarter, or by 0.04 × 10²¹ V/m² where it is small."]}, "run_times": {"this_property": ["r²SCAN single point with electric field gradients, 2 runs (8 atoms, spin-polarised, 800 eV cutoff): 28 s (1,125 k-points) and 30 s (2,304 k-points) on 16 vCPUs (AMD EPYC).", "r²SCAN single point (8 atoms, 512 k-points, spin-polarised): 24 s on 4 vCPUs (AMD EPYC).", "Together these used 17 vCPU-minutes."]}}